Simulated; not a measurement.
{"material": "amorphous SiO₂/largely crystalline HfO₂ with an oxide layer of 75% Li and 25% Ba", "family": "dipole layers between amorphous silica and largely crystalline hafnia", "design": {"dopant": "Li", "codopant": "Ba", "share": 25}, "added_cations_1e14_per_cm2": {"Ba": 1.81, "Li": 5.44}, "method": "Learned potentials made this structure. NEP89 quenched the two films, and PET-MAD relaxed them, and then, with every mass set to 25 u, melted the middle of the stack at 5000 K, held it at 3200 K for 4.5 ps, cooled it to 1400 K in 9 ps and then to 100 K, and relaxed it. r²SCAN at 500 eV (PAW, Γ point, dipole correction) then relaxed it for up to 12 steps, towards 0.12 eV/Å. Atoms tagged 0 stayed where the potentials put them, and those tagged 2 moved as one body. The undoped stacks' and crystalline oxides' values were calculated beforehand in the DFT code, with the same PAW files. A threshold shift is the vacuum step of a blank, which is the same stack with a layer of HfO₂, less this stack's.", "check_against_measurements": "This method missed its check: for six elements, differences between mean shifts were 0.32 V off, where 0.25 was allowed and predicting no change gives 0.44. That supports a large change's direction, and not its size. The other quantities are unchecked. No measured shift was compared for Ba. No measured shift was compared for Li.", "limits": "There is no silicon channel, gate metal or fixed charge, and the layer was put at the interface by hand. The potentials have no explicit long-range electrostatics. PET-MAD's energies favour large dipoles more than r²SCAN's do, so it probably exaggerates differences between layers. The slab's free faces can set its gap. The melt's height is fixed by an assumed volume for each oxide, which the added thickness mostly repeats.", "note": "This is one small glass. Its step scatters from glass to glass by 0.6 to 1.2 V, depending on the layer, so only the mean of many is a prediction. A state's shares are as the DFT code divides it among the atoms, and another division would give other shares.", "zero_of_the_shifts": "The blank only adds HfO₂ to HfO₂, which should shift nothing, yet its vacuum step lies 0.26 ± 0.05 V from that of the stack with no layer, for an unknown cause. So the zero of these shifts is unsure by about that much, and those from the blank were mostly more negative than the measured ones.", "threshold_shift_of_all_cells_V": {"mean": -1.077, "standard_error": 0.077, "cells": 126, "mean_from_the_stack_with_no_layer": -0.805}, "r2SCAN": {"vacuum_step_hafnia_less_silica_eV": -1.075, "slab_gap_eV": 3.768, "highest_filled_state_shares": {"Si": 0.05, "O": 0.92, "Hf": 0.0, "Li": 0.03, "Ba": 0.0}, "lowest_empty_state_shares": {"Si": 0.0, "O": 0.41, "Hf": 0.58, "Li": 0.0, "Ba": 0.0}, "threshold_shift_V": -0.552, "largest_force_left_eV_per_angstrom": 0.096, "dopants": {"Ba": {"effective_coordination_number": 6.74, "oxygen_bond_angstrom": 2.747, "share_of_its_oxygens_on_Si": 0.69, "share_of_its_oxygens_on_Hf": 0.62}, "Li": {"effective_coordination_number": 3.3, "oxygen_bond_angstrom": 1.963, "share_of_its_oxygens_on_Si": 0.44, "share_of_its_oxygens_on_Hf": 0.72}}, "Si_O_Si_bridges": 41, "oxygens_on_one_Si": 14, "O_O_bonds": 0}, "structure_from_the_learned_potentials": {"cell_angstrom": [10.5, 10.5, 28.0], "elements": "Si Si O O Si O O Si O Si Si Si O O O O Si Si O O O O Si O O O O O Si O Si O O O O O Si O Si O Si O O O O O O O O O Si O Si Si Si Si O Si O O O O O Si Si O O O O O O Si O O O O O O Hf O O O O O Hf O O Hf O Hf O O Hf O O O Hf Hf O Hf Hf O O Hf O O O O Hf Hf O Hf Hf Hf O O O O Hf O O O O O O O Hf O Hf Hf O O Hf O O O O Hf Hf Hf O Hf O O O O Li Ba O O O Li Li Li Li Ba Li", "tags": "1001111011100101110100101010010110101001110001111110100011100001001110101122122121122222211111211212222112122221212111122211111121222121212111221111111111111", "positions_angstrom": [[4.89, 7.044, 16.192], [10.06, 7.42, 6.3], [2.42, 7.739, 7.438], [3.72, 8.282, 9.821], [2.761, 2.704, 15.822], [0.794, 3.538, 9.454], [5.344, 6.32, 10.516], [6.4, 3.985, 6.846], [6.771, 0.412, 11.16], [1.473, 6.401, 12.054], [6.671, 0.484, 12.82], [7.18, 6.887, 5.994], [9.618, 8.591, 7.352], [1.78, 0.9, 10.636], [2.889, 2.609, 8.362], [0.607, 9.269, 9.653], [10.451, 3.916, 10.741], [7.807, 3.629, 9.513], [6.654, 5.325, 5.904], [10.169, 10.36, 11.763], [2.307, 5.9, 5.643], [6.117, 7.909, 5.263], [5.28, 4.75, 10.955], [0.992, 3.598, 6.837], [4.124, 4.058, 10.023], [8.722, 7.001, 5.434], [8.996, 8.002, 11.111], [6.251, 1.048, 8.41], [8.091, 9.01, 7.717], [7.571, 9.482, 16.743], [3.432, 8.661, 8.289], [0.488, 5.138, 11.678], [3.561, 1.525, 15.016], [0.709, 1.144, 8.284], [5.008, 4.48, 12.476], [4.889, 4.062, 7.416], [10.294, 8.853, 11.056], [2.571, 5.163, 8.117], [4.986, 8.916, 5.888], [1.51, 1.274, 13.23], [1.486, 0.057, 9.218], [10.392, 2.596, 11.719], [0.806, 8.001, 5.396], [0.138, 6.085, 7.061], [6.625, 2.439, 6.265], [5.286, 10.155, 13.246], [8.198, 2.035, 9.592], [6.606, 3.91, 10.544], [8.551, 6.073, 17.303], [9.033, 4.423, 10.192], [4.074, 7.222, 10.972], [2.778, 10.134, 8.281], [0.672, 1.118, 11.881], [1.266, 2.675, 8.171], [3.678, 4.028, 8.483], [6.469, 0.862, 6.786], [2.79, 6.246, 11.14], [4.37, 8.879, 13.662], [6.36, 1.982, 13.262], [7.447, 4.266, 8.046], [7.717, 10.283, 6.729], [4.834, 8.659, 7.494], [3.55, 8.438, 5.202], [7.296, 0.653, 9.632], [1.484, 5.181, 6.891], [7.299, 7.582, 7.479], [1.777, 6.332, 13.619], [7.973, 9.745, 9.17], [7.806, 10.353, 13.796], [5.354, 0.035, 5.861], [4.416, 7.909, 12.377], [2.321, 7.546, 5.824], [8.602, 2.289, 16.585], [4.973, 8.108, 14.983], [3.66, 4.396, 22.747], [6.105, 7.89, 22.795], [8.001, 0.781, 19.108], [6.425, 6.138, 20.983], [7.542, 0.89, 21.263], [3.451, 6.255, 16.346], [3.704, 6.135, 20.787], [0.152, 9.91, 14.508], [2.529, 7.966, 19.049], [8.958, 9.638, 20.786], [7.542, 4.389, 21.269], [8.912, 7.89, 22.744], [3.659, 0.891, 22.738], [2.293, 7.887, 21.265], [6.1, 0.886, 22.788], [4.58, 2.894, 18.774], [10.068, 9.689, 17.113], [8.587, 7.57, 14.459], [8.592, 9.417, 18.484], [4.992, 7.544, 17.766], [8.906, 0.892, 22.739], [2.268, 0.909, 19.198], [8.885, 9.385, 15.182], [10.206, 6.138, 22.372], [0.753, 7.597, 15.679], [2.293, 4.389, 21.269], [4.958, 9.636, 22.366], [6.424, 2.64, 20.981], [1.178, 9.639, 20.985], [6.664, 6.18, 18.265], [6.377, 2.894, 18.013], [6.104, 4.385, 22.798], [10.177, 3.767, 18.406], [8.952, 2.643, 20.787], [4.956, 6.137, 22.374], [2.29, 0.89, 21.267], [3.703, 2.646, 20.788], [8.31, 5.809, 15.21], [7.545, 7.888, 21.268], [1.481, 5.707, 15.489], [1.174, 6.138, 20.978], [1.364, 1.935, 16.211], [6.264, 6.104, 16.143], [7.408, 7.834, 19.157], [8.332, 2.694, 18.427], [8.91, 4.396, 22.744], [3.706, 9.636, 20.782], [1.173, 2.639, 20.977], [10.153, 4.868, 15.292], [8.062, 4.935, 13.521], [2.561, 4.29, 19.219], [0.931, 7.935, 11.893], [1.821, 0.232, 15.083], [10.063, 7.822, 18.854], [10.205, 9.638, 22.374], [3.252, 6.037, 18.542], [0.855, 7.886, 22.794], [0.849, 0.89, 22.796], [4.955, 2.639, 22.373], [2.421, 3.986, 14.933], [0.853, 4.386, 22.795], [7.816, 4.674, 19.201], [3.662, 7.889, 22.737], [0.986, 8.266, 17.491], [10.204, 2.639, 22.371], [9.814, 5.705, 18.797], [5.03, 5.024, 18.69], [3.47, 10.016, 18.643], [6.429, 9.637, 20.975], [8.952, 6.14, 20.786], [1.208, 6.056, 17.705], [2.449, 9.688, 16.902], [1.167, 8.278, 13.895], [6.216, 1.234, 16.014], [2.88, 9.334, 14.016], [3.648, 3.106, 17.092], [4.849, 0.833, 18.389], [6.722, 3.78, 12.968], [8.305, 6.891, 12.356], [10.266, 3.043, 16.363], [9.777, 4.085, 13.509], [3.815, 2.256, 12.459], [1.28, 2.748, 18.858]]}, "structure_after_r2SCAN": {"cell_angstrom": [10.5, 10.5, 28.0], "elements": "Si Si O O Si O O Si O Si Si Si O O O O Si Si O O O O Si O O O O O Si O Si O O O O O Si O Si O Si O O O O O O O O O Si O Si Si Si Si O Si O O O O O Si Si O O O O O O Si O O O O O O Hf O O O O O Hf O O Hf O Hf O O Hf O O O Hf Hf O Hf Hf O O Hf O O O O Hf Hf O Hf Hf Hf O O O O Hf O O O O O O O Hf O Hf Hf O O Hf O O O O Hf Hf Hf O Hf O O O O Li Ba O O O Li Li Li Li Ba Li", "tags": "1001111011100101110100101010010110101001110001111110100011100001001110101122122121122222211111211212222112122221212111122211111121222121212111221111111111111", "positions_angstrom": [[4.988, 7.041, 16.054], [10.06, 7.42, 6.3], [2.42, 7.739, 7.438], [3.757, 8.299, 9.812], [2.867, 2.713, 15.698], [0.794, 3.553, 9.438], [5.366, 6.286, 10.465], [6.4, 3.985, 6.846], [6.8, 0.454, 11.107], [1.499, 6.405, 11.975], [6.726, 0.489, 12.76], [7.18, 6.887, 5.994], [9.618, 8.591, 7.352], [1.788, 0.899, 10.613], [2.889, 2.609, 8.362], [0.624, 9.258, 9.612], [10.44, 3.922, 10.719], [7.82, 3.627, 9.5], [6.654, 5.325, 5.904], [10.162, 10.362, 11.694], [2.307, 5.9, 5.643], [6.117, 7.909, 5.263], [5.298, 4.727, 10.937], [0.992, 3.598, 6.837], [4.129, 4.039, 10.018], [8.722, 7.001, 5.434], [9.003, 7.981, 11.002], [6.251, 1.048, 8.41], [8.091, 9.01, 7.717], [7.671, 9.468, 16.611], [3.432, 8.661, 8.289], [0.511, 5.132, 11.644], [3.624, 1.513, 14.884], [0.709, 1.144, 8.284], [5.032, 4.466, 12.458], [4.889, 4.062, 7.416], [10.294, 8.845, 10.997], [2.571, 5.163, 8.117], [4.986, 8.916, 5.888], [1.513, 1.318, 13.176], [1.489, 0.056, 9.204], [10.368, 2.592, 11.676], [0.806, 8.001, 5.396], [0.138, 6.085, 7.061], [6.625, 2.439, 6.265], [5.337, 10.152, 13.132], [8.245, 2.044, 9.528], [6.606, 3.858, 10.521], [8.658, 6.116, 17.147], [9.028, 4.449, 10.175], [4.104, 7.198, 10.924], [2.778, 10.134, 8.281], [0.665, 1.119, 11.842], [1.266, 2.675, 8.171], [3.678, 4.028, 8.483], [6.469, 0.862, 6.786], [2.796, 6.247, 11.036], [4.415, 8.892, 13.57], [6.414, 1.977, 13.23], [7.447, 4.266, 8.046], [7.717, 10.283, 6.729], [4.834, 8.659, 7.494], [3.55, 8.438, 5.202], [7.335, 0.672, 9.596], [1.484, 5.181, 6.891], [7.299, 7.582, 7.479], [1.879, 6.349, 13.518], [7.998, 9.754, 9.159], [7.866, 10.348, 13.711], [5.354, 0.035, 5.861], [4.445, 7.867, 12.331], [2.321, 7.546, 5.824], [8.725, 2.302, 16.432], [5.042, 8.149, 14.888], [3.779, 4.425, 22.587], [6.224, 7.919, 22.635], [8.12, 0.81, 18.946], [6.544, 6.167, 20.823], [7.661, 0.919, 21.103], [3.555, 6.254, 16.209], [3.823, 6.164, 20.627], [0.224, 9.906, 14.368], [2.647, 7.99, 18.9], [9.078, 9.667, 20.626], [7.662, 4.418, 21.109], [9.032, 7.92, 22.584], [3.778, 0.92, 22.578], [2.413, 7.916, 21.105], [6.22, 0.915, 22.628], [4.703, 2.933, 18.627], [10.181, 9.715, 16.967], [8.68, 7.557, 14.292], [8.709, 9.444, 18.337], [5.104, 7.548, 17.621], [9.026, 0.921, 22.579], [2.372, 0.924, 19.039], [8.977, 9.358, 15.051], [10.326, 6.167, 22.212], [0.834, 7.609, 15.551], [2.413, 4.418, 21.109], [5.078, 9.665, 22.206], [6.543, 2.669, 20.821], [1.298, 9.668, 20.825], [6.78, 6.206, 18.115], [6.5, 2.936, 17.858], [6.223, 4.414, 22.638], [10.291, 3.8, 18.25], [9.072, 2.672, 20.627], [5.075, 6.166, 22.214], [2.41, 0.919, 21.107], [3.822, 2.675, 20.628], [8.397, 5.816, 15.07], [7.664, 7.917, 21.108], [1.562, 5.707, 15.371], [1.294, 6.167, 20.818], [1.475, 1.965, 16.144], [6.358, 6.106, 15.98], [7.519, 7.859, 19.004], [8.449, 2.718, 18.266], [9.03, 4.425, 22.584], [3.826, 9.665, 20.622], [1.293, 2.668, 20.817], [10.242, 4.875, 15.162], [8.13, 4.904, 13.406], [2.687, 4.297, 19.05], [0.93, 7.928, 11.833], [1.862, 0.25, 15.004], [10.171, 7.844, 18.708], [10.325, 9.666, 22.214], [3.368, 6.055, 18.398], [0.974, 7.915, 22.634], [0.969, 0.919, 22.636], [5.075, 2.668, 22.213], [2.499, 3.99, 14.814], [0.973, 4.415, 22.635], [7.937, 4.709, 19.042], [3.782, 7.918, 22.577], [1.094, 8.284, 17.352], [10.324, 2.668, 22.211], [9.921, 5.737, 18.648], [5.15, 5.046, 18.548], [3.584, 10.043, 18.497], [6.549, 9.666, 20.815], [9.072, 6.169, 20.626], [1.317, 6.075, 17.567], [2.545, 9.704, 16.769], [1.261, 8.297, 13.788], [6.306, 1.241, 15.908], [2.931, 9.378, 13.901], [3.817, 3.118, 16.918], [4.963, 0.86, 18.269], [6.745, 3.769, 12.934], [8.386, 6.814, 12.238], [10.384, 3.088, 16.244], [9.817, 4.006, 13.45], [3.875, 2.176, 12.357], [1.397, 2.766, 18.686]]}, "run_times": ["melt and quench of 2 cells with the learned potential PET-MAD, 64 runs (157 atoms): 1,957 to 4,808 s each on 4 vCPUs (AMD EPYC, Intel Xeon).", "r²SCAN relaxation, 126 runs (157 atoms): 85 to 944 s each on 16 vCPUs (AMD EPYC, Intel Xeon).", "HSE06 single point, 4 runs (157 atoms): 383 to 562 s each on 16 vCPUs (AMD EPYC)."]}